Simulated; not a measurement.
{"formula": "Ba3Lu4O9", "space_group": "R32", "property": "point defect", "of": {"defect": "Ba on Lu's site", "site_is_one_of": [["Lu", "6c", 0, 0, 0.157], ["Lu", "6c", 0, 0, 0.2819]]}, "method": {"name": "r²SCAN supercell at one k-point, searched from several starting structures in PBEsol, corrected for its size, and set against HSE06's band edges", "program": "VASP 6.6.1, with our DFT code for the band edges and the permittivity, and pydefect 0.10.1 for the correction", "known_error": "This sort of defect wasn't checked systematically, but donors' levels deeper than 0.1 eV were 0.4 eV from measured ones on average, and anion vacancies' 0.6 eV; formation energies were 0.5 eV off for Schottky and Frenkel pairs, nearly all in halides, and a like calculation of neutral oxygen vacancies was 0.8 eV off."}, "notes": ["Charges from +3 to −1 were calculated, in a supercell of 64 atoms whose images lie 10.8 Å apart. There, at one mean-value k-point, away from Γ, VASP relaxed 15 defect structures with PBEsol, and then, with r²SCAN, the best at each charge that the defect held. A relaxation stops, often at its first step in the second functional, once it is predicted to gain under 4 meV more in the first or 8 meV in the second, and that gain is counted. One that runs out of steps may have up to 50 meV left. The size correction (after Kumagai and Oba) uses a static permittivity of 21 to 58 by axis.", "This Ba has no valence electron left to give once the defect's charge is −1, so at +1 the further holes are on the host's atoms, some of which may have formed a new bond. Only the nearest neighbours are listed, so longer bonds may be left out.", "The remaining notes are on the crystal's structure and ground state.", "The gap in r²SCAN is typically 20 to 30% too narrow, by our tests."], "caution": "Some of these results are doubtful; see the notes after them.", "structure": {"cell": {"a": 5.999, "c": 24.889}, "sites": [["Ba", "3a", 0, 0, 0], ["Ba", "6c", 0, 0, 0.4183], ["Lu", "6c", 0, 0, 0.157], ["Lu", "6c", 0, 0, 0.2819], ["O", "9d", 0.5498, 0, 0], ["O", "18f", 0.0121, 0.4611, 0.4436]], "relaxed_in": "r²SCAN", "starting_structure": "a calculated one from the Open Quantum Materials Database"}, "values": {"stable_charges": null, "transition_levels": null}, "ground_state": {"method": "r²SCAN", "program": "our DFT code", "energy_above_hull_meV_per_atom": 8, "magnetic_order": "none"}, "notes_on_the_results": {"notes": ["The band edges are HSE06's, by our DFT code, 4.7 eV apart. Aligned by the mean electrostatic potential, HSE06's valence-band top lies 0.97 eV below r²SCAN's, and its conduction-band bottom 0.16 eV above r²SCAN's, whose gap is 3.57 eV with the supercell's settings. Unless it is said below, a deep level stays put while those edges move, so its depth changes by that edge's shift.", "The defect's levels aren't settled, since at a charge of −1 the whole cell rearranged. Started from the same rearrangement, the perfect supercell falls by 0.52 eV in PBEsol, so at the search's rough settings the crystal itself isn't stable.", "The study goes on without counting those runs of the defect, so none of the numbers below is settled. Started from the distortion around one of the defect's states, the perfect supercell falls by 0.52 eV in PBEsol, and each state's energy may hold a gain of that kind. r²SCAN also puts Lu's 4f levels so high that they would take a hole that belongs elsewhere. As the Fermi level rises through the gap, the defect's charge goes from +1 to 0, then −1. (+1/0) isn't settled: it comes out 0.15 eV above the valence-band top and 4.55 eV below the conduction-band bottom, but would move towards the trapped hole's level by as much as that one is too deep. The crossing (+1/−1) doesn't depend on that, and lies 0.63 eV above the valence-band top. (0/−1) lies 1.12 eV above the valence-band top and 3.58 eV below the conduction-band bottom: its hole traps itself on a pair of O that were 2.72 Å apart. That comes from the closed shell's own orbital, counted from the band edge, which avoids the self-interaction that spreads such a carrier. This level moves with that edge, so HSE06's shift is no part of its depth.", "At a charge of −1, it has 6 O at 2.43 to 2.73 Å, where Lu had 6 O at 2.16 to 2.36 Å. At a charge of +1, it has 6 O at 2.42 to 2.67 Å, where Lu had 6 O at 2.16 to 2.36 Å, and 2 O atoms have moved 1.2 Å off their sites. At a charge of 0 the defect has the trapped hole. It is shared by two O, which close from 2.72 to 2.32 Å and hold 42% and 38% of its orbital.", "Formation energy, not settled: 0.96 eV with the Fermi level in mid-gap (2.05 eV at the valence-band top and −1.39 eV at the conduction-band bottom), under the conditions of growth that favour the defect most, with chemical potentials, counted from the elements at 0 K, of −4.42 eV for Ba and −8.12 eV for Lu, in equilibrium with O₂ gas at 1000 K and 1 bar and solid BaO from the Materials Project. Under the conditions that favour it least, it costs 2.35 eV more. Where the energy is below zero, the defect would form until it had moved the Fermi level.", "At a charge of 0 the defect can capture an electron from the conduction-band bottom, which frees 3.58 eV. Its luminescence isn't settled, since its levels aren't, so these numbers are only for information. The atoms then move, by 6.4 amu^½ Å in mass-weighted distance, and give 1.27 eV to phonons, so the emission peaks at 2.32 eV. Of that relaxation, 0.42 eV is the correction for the cell's size, mostly for the ions' polarisation beyond it. The motion and its forces are only those within the cell. By the forces that set off that motion, the phonons' mean energy is 51 meV, and so the Huang–Rhys factor is 25. That makes the band 0.60 eV wide at half its height in the cold, and 0.69 eV at 300 K. The two states' parabolas cross 1.1 eV up, which is the classical barrier to capture without light. Any error in HSE06's gap passes into these energies.", "At a charge of 0 and −1 at least one starting structure didn't settle, or rearranged the whole cell, and is left out. It didn't settle on every site, so a lower one may have been missed.", "These further numbers aren't settled. Another state at a charge of −1 isn't counted, since the whole cell rearranged. If it is counted, then by r²SCAN's own states, at +1, 0 and −1, without the trapped one, (+1/−1) lies 0.42 eV above the valence-band top. A rearranged cell's energy may include the 0.52 eV that the perfect supercell gains too. The formation energy in mid-gap is then 0.53 eV, under the conditions of growth that favour the defect most.", "The remaining notes are on the crystal's structure and ground state.", "The crystal lies 8 meV per atom above another structure of this formula, one from the Materials Project in space group R3."]}, "run_times": {"this_property": ["Our DFT code, r²SCAN single point (16 atoms, 49 k-points): 8 s on 4 vCPUs (AMD EPYC).", "Our DFT code, HSE06 single point with band energies (16 atoms, 25 k-points, bands at 4 k-points): 2.3 min on 16 vCPUs (Intel Xeon).", "Our DFT code, r²SCAN single point with band energies (16 atoms, 108 k-points, bands at 4 k-points): 12 s on 4 vCPUs (AMD EPYC).", "Our DFT code, r²SCAN DFPT Γ-point phonons, permittivity and Born charges with their ground state (16 atoms, 49 k-points, further k-points of its own for the field's response): 56 s on 16 vCPUs (AMD EPYC).", "pydefect, finite-size charge corrections, 20 runs: 2 to 3 s each on 4 vCPUs (AMD EPYC), summing to 53 s.", "Its runs, timed or not, include those on the perfect crystal, and any on an element, but not those behind its hull of competing phases."]}}